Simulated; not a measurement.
{"series": "Guests put into the same voids of amorphous Ta₃₉Al₁₄N₄₇", "what_changes": "the guest", "about": "These values are gathered from the members' own records, and the series may have further members that aren't given here. A pair of members is compared in the methods that have both. The methods disagree on it if two put it in opposite orders, each by more than any stated margin, and it's otherwise too close to tell if one is within that margin. Signs are counted likewise. A percentage is null where the mean size is within the margin. Agreement between methods doesn't show that they're right.", "quantities": [{"quantity": "the mean solution energy of an extra atom that was put into a void, against its element, in eV", "methods_and_checks": ["Plane-wave PAW DFT, on paths that a learned potential proposed, in cells of 100 to 120 atoms that learned potentials quenched. The other methods are single points on them, and PBEsol's and RPBE's are scaled to their own volumes. This missed its check. It rests on three loose measurements of Cu's activation energy, with a mark of 25% on average. The last probably includes the energy of solution, and our mean top over the element is 58% under it. We found no value that we could use for amorphous Ta–N, Ta–Si–N, Ti–Si–N, W–N or a carbide. In 32 scored cases in metallic glasses the same barrier was on average 53% off, and too low in all. So these single hops' barriers and rates shouldn't be taken for those of long-range diffusion. No solution energy was checked. Sites differ, so in nitrides and carbides a case's mean solution energy has a standard error of about 0.24 eV (34% of its typical size), and its mean barrier one of 0.23 eV (18%). In other hosts those are 0.16 eV (26%) and 0.18 eV (16%)."], "members": [{"member": "Li", "note": "Its record has doubts on 1 of 6 places.", "r²SCAN": -0.3, "PBEsol": -0.43, "RPBE": -0.15}, {"member": "Be", "r²SCAN": 0.28, "PBEsol": 0.17, "RPBE": 0.33}, {"member": "B", "note": "In 1 of 6 places it took a host atom's site. Its record has doubts on 1 of 6 places.", "r²SCAN": 0.85, "PBEsol": 0.78, "RPBE": 0.84}, {"member": "Na", "note": "Its record has doubts on 1 of 6 places.", "r²SCAN": 0.93, "PBEsol": 0.87, "RPBE": 1.25}, {"member": "Mg", "PBEsol": 0.57, "RPBE": 0.92}, {"member": "Al", "r²SCAN": 0.86, "PBEsol": 0.62, "RPBE": 0.92}, {"member": "Si", "note": "Its record has doubts on 1 of 6 places.", "r²SCAN": 1.73, "PBEsol": 1.37, "RPBE": 1.67}, {"member": "K", "r²SCAN": 2.18, "PBEsol": 1.96, "RPBE": 2.57}, {"member": "Ti", "note": "Its record has doubts on 1 of 6 places.", "PBEsol": -0.43, "RPBE": 0.1}, {"member": "V", "r²SCAN": 0.89, "PBEsol": 0.67, "RPBE": 1.09}, {"member": "Cr"}, {"member": "Mn"}, {"member": "Fe"}, {"member": "Co"}, {"member": "Ni"}, {"member": "Cu", "PBEsol": 1.24}, {"member": "Zn", "note": "In 1 of 6 places it took a host atom's site. Its record has doubts on 2 of 6 places.", "r²SCAN": 1.82, "PBEsol": 1.63, "RPBE": 1.81}, {"member": "Ga", "note": "Its record has doubts on 1 of 6 places.", "r²SCAN": 1.78, "RPBE": 1.75}, {"member": "Ge", "note": "Its record has doubts on 2 of 6 places.", "r²SCAN": 2.36, "PBEsol": 1.88, "RPBE": 2.25}, {"member": "Y", "note": "In 1 of 6 places it took a host atom's site. Its record has doubts on 1 of 6 places.", "r²SCAN": -0.47, "PBEsol": -0.64, "RPBE": -0.31}, {"member": "Zr", "note": "In 2 of 6 places it took a host atom's site. Its record has doubts on 2 of 6 places.", "PBEsol": -0.85}, {"member": "Nb", "note": "In 2 of 6 places it took a host atom's site.", "r²SCAN": 0.91, "PBEsol": 0.52, "RPBE": 0.94}, {"member": "Ru", "note": "In 2 of 6 places it took a host atom's site.", "r²SCAN": 1.47, "PBEsol": 1.25, "RPBE": 1.47}, {"member": "Rh", "note": "In 1 of 6 places it took a host atom's site. Its record has doubts on 2 of 6 places.", "r²SCAN": 0.22, "PBEsol": 0.25, "RPBE": 0.29}, {"member": "Pd", "note": "Its record has doubts on 2 of 6 places.", "r²SCAN": 0.93, "PBEsol": 0.78, "RPBE": 0.94}, {"member": "Ag", "note": "Its record has doubts on 2 of 6 places.", "r²SCAN": 2.37, "PBEsol": 2.01, "RPBE": 2.32}, {"member": "In", "note": "Its record has doubts on 1 of 6 places.", "r²SCAN": 2.88, "PBEsol": 2.43, "RPBE": 2.92}, {"member": "Sn", "r²SCAN": 2.64, "PBEsol": 2.23, "RPBE": 2.56}, {"member": "Sb", "note": "In 3 of 6 places it took a host atom's site. Its record has doubts on 1 of 6 places.", "r²SCAN": 2.18, "PBEsol": 1.93, "RPBE": 2.14}, {"member": "La", "note": "In 1 of 6 places it took a host atom's site. Its record has doubts on 1 of 6 places.", "RPBE": 0.43}, {"member": "Hf", "note": "In 1 of 6 places it took a host atom's site. Its record has doubts on 1 of 6 places.", "r²SCAN": -0.12, "PBEsol": -0.51}, {"member": "Ta", "note": "In 2 of 6 places it took a host atom's site.", "r²SCAN": 1.18, "PBEsol": 0.85, "RPBE": 1.18}, {"member": "W", "note": "In 1 of 6 places it took a host atom's site. Its record has doubts on 1 of 6 places.", "r²SCAN": 2.51, "PBEsol": 2.1, "RPBE": 2.33}, {"member": "Re", "note": "Its record has doubts on 1 of 6 places.", "PBEsol": 2.08, "RPBE": 2.3}, {"member": "Ir", "note": "In 2 of 6 places it took a host atom's site. Its record has doubts on 2 of 6 places.", "r²SCAN": 0.37, "PBEsol": 0.39, "RPBE": 0.43}, {"member": "Pt", "note": "In 1 of 6 places it took a host atom's site. Its record has doubts on 3 of 6 places.", "r²SCAN": -0.33, "PBEsol": -0.2, "RPBE": -0.21}, {"member": "Au", "note": "In 1 of 6 places it took a host atom's site.", "PBEsol": 1.65, "RPBE": 1.9}, {"member": "Bi", "note": "In 1 of 6 places it took a host atom's site.", "r²SCAN": 2.83, "PBEsol": 2.51, "RPBE": 2.79}]}, {"quantity": "the mean barrier of the lowest single hop that was found from where it came to rest, in eV", "methods_and_checks": ["Plane-wave PAW DFT, on paths that a learned potential proposed, in cells of 100 to 120 atoms that learned potentials quenched. The other methods are single points on them, and PBEsol's and RPBE's are scaled to their own volumes. This missed its check. It rests on three loose measurements of Cu's activation energy, with a mark of 25% on average. The last probably includes the energy of solution, and our mean top over the element is 58% under it. We found no value that we could use for amorphous Ta–N, Ta–Si–N, Ti–Si–N, W–N or a carbide. In 32 scored cases in metallic glasses the same barrier was on average 53% off, and too low in all. So these single hops' barriers and rates shouldn't be taken for those of long-range diffusion. No solution energy was checked. Sites differ, so in nitrides and carbides a case's mean solution energy has a standard error of about 0.24 eV (34% of its typical size), and its mean barrier one of 0.23 eV (18%). In other hosts those are 0.16 eV (26%) and 0.18 eV (16%)."], "members": [{"member": "Li", "note": "Its record has doubts on 1 of 6 places.", "r²SCAN": 1.31, "PBEsol": 1.39, "RPBE": 1.15}, {"member": "Be", "r²SCAN": 1.14, "PBEsol": 1.07, "RPBE": 1.03}, {"member": "B", "note": "In 1 of 6 places it took a host atom's site. Its record has doubts on 1 of 6 places.", "r²SCAN": 1.14, "PBEsol": 1.06, "RPBE": 1.06}, {"member": "Na", "note": "Its record has doubts on 1 of 6 places.", "r²SCAN": 1.82, "PBEsol": 1.73, "RPBE": 1.51}, {"member": "Mg", "r²SCAN": 1.24, "PBEsol": 1.13, "RPBE": 1.07}, {"member": "Al", "r²SCAN": 1.31, "RPBE": 1.17}, {"member": "Si", "note": "Its record has doubts on 1 of 6 places.", "r²SCAN": 1.24, "PBEsol": 1.15, "RPBE": 1.09}, {"member": "K", "note": "5 of 6 places gave a value.", "PBEsol": 2.99, "RPBE": 2.59}, {"member": "Ti", "note": "Its record has doubts on 1 of 6 places.", "r²SCAN": 1.53, "PBEsol": 1.67, "RPBE": 1.31}, {"member": "V", "r²SCAN": 1.17, "PBEsol": 1.29, "RPBE": 1.11}, {"member": "Cr"}, {"member": "Mn"}, {"member": "Fe"}, {"member": "Co"}, {"member": "Ni"}, {"member": "Cu", "r²SCAN": 1.15, "PBEsol": 1.15, "RPBE": 1.1}, {"member": "Zn", "note": "In 1 of 6 places it took a host atom's site. Its record has doubts on 2 of 6 places.", "r²SCAN": 1.16, "PBEsol": 1.14, "RPBE": 1.09}, {"member": "Ga", "note": "Its record has doubts on 1 of 6 places.", "r²SCAN": 1.22, "PBEsol": 1.13, "RPBE": 1.09}, {"member": "Ge", "note": "Its record has doubts on 2 of 6 places.", "r²SCAN": 1.03, "PBEsol": 1.02, "RPBE": 0.9}, {"member": "Y", "note": "In 1 of 6 places it took a host atom's site. Its record has doubts on 1 of 6 places.", "r²SCAN": 1.98, "PBEsol": 1.93, "RPBE": 1.74}, {"member": "Zr", "note": "In 2 of 6 places it took a host atom's site. Its record has doubts on 2 of 6 places.", "r²SCAN": 2.59, "PBEsol": 2.57, "RPBE": 2.31}, {"member": "Nb", "note": "In 2 of 6 places it took a host atom's site.", "r²SCAN": 1.93, "PBEsol": 1.9, "RPBE": 1.76}, {"member": "Ru", "note": "In 2 of 6 places it took a host atom's site.", "r²SCAN": 1.31, "PBEsol": 1.42, "RPBE": 1.22}, {"member": "Rh", "note": "In 1 of 6 places it took a host atom's site. Its record has doubts on 2 of 6 places.", "r²SCAN": 1.74, "PBEsol": 1.61}, {"member": "Pd", "note": "Its record has doubts on 2 of 6 places.", "r²SCAN": 1.22, "PBEsol": 1.0, "RPBE": 0.97}, {"member": "Ag", "note": "Its record has doubts on 2 of 6 places.", "PBEsol": 1.15, "RPBE": 1.01}, {"member": "In", "note": "Its record has doubts on 1 of 6 places.", "r²SCAN": 1.88, "PBEsol": 1.9, "RPBE": 1.71}, {"member": "Sn", "r²SCAN": 2.02, "PBEsol": 2.02, "RPBE": 1.83}, {"member": "Sb", "note": "In 3 of 6 places it took a host atom's site. Its record has doubts on 1 of 6 places.", "r²SCAN": 2.68, "PBEsol": 2.48, "RPBE": 2.47}, {"member": "La", "note": "In 1 of 6 places it took a host atom's site. Its record has doubts on 1 of 6 places.", "r²SCAN": 2.41, "PBEsol": 2.37, "RPBE": 2.12}, {"member": "Hf", "note": "5 of 6 places gave a value. In 1 of 6 places it took a host atom's site. Its record has doubts on 1 of 6 places.", "r²SCAN": 2.35, "PBEsol": 2.17, "RPBE": 2.0}, {"member": "Ta", "note": "In 2 of 6 places it took a host atom's site.", "r²SCAN": 1.81, "PBEsol": 1.79, "RPBE": 1.63}, {"member": "W", "note": "In 1 of 6 places it took a host atom's site. Its record has doubts on 1 of 6 places.", "r²SCAN": 1.32, "PBEsol": 1.15, "RPBE": 1.19}, {"member": "Re", "note": "Its record has doubts on 1 of 6 places.", "r²SCAN": 1.37, "PBEsol": 1.42, "RPBE": 1.24}, {"member": "Ir", "note": "In 2 of 6 places it took a host atom's site. Its record has doubts on 2 of 6 places.", "PBEsol": 2.02, "RPBE": 1.88}, {"member": "Pt", "note": "In 1 of 6 places it took a host atom's site. Its record has doubts on 3 of 6 places.", "r²SCAN": 1.94, "PBEsol": 1.94, "RPBE": 1.74}, {"member": "Au", "note": "In 1 of 6 places it took a host atom's site.", "PBEsol": 1.47, "RPBE": 1.29}, {"member": "Bi", "note": "5 of 6 places gave a value. In 1 of 6 places it took a host atom's site.", "r²SCAN": 4.0, "PBEsol": 3.81, "RPBE": 3.57}]}, {"quantity": "the mean energy at that hop's top, against the guest's element, in eV", "methods_and_checks": ["Plane-wave PAW DFT, on paths that a learned potential proposed, in cells of 100 to 120 atoms that learned potentials quenched. The other methods are single points on them, and PBEsol's and RPBE's are scaled to their own volumes. This missed its check. It rests on three loose measurements of Cu's activation energy, with a mark of 25% on average. The last probably includes the energy of solution, and our mean top over the element is 58% under it. We found no value that we could use for amorphous Ta–N, Ta–Si–N, Ti–Si–N, W–N or a carbide. In 32 scored cases in metallic glasses the same barrier was on average 53% off, and too low in all. So these single hops' barriers and rates shouldn't be taken for those of long-range diffusion. No solution energy was checked. Sites differ, so in nitrides and carbides a case's mean solution energy has a standard error of about 0.24 eV (34% of its typical size), and its mean barrier one of 0.23 eV (18%). In other hosts those are 0.16 eV (26%) and 0.18 eV (16%)."], "members": [{"member": "Li", "note": "Its record has doubts on 1 of 6 places.", "r²SCAN": 1.01, "PBEsol": 0.96, "RPBE": 1.0}, {"member": "Be", "r²SCAN": 1.42, "PBEsol": 1.24, "RPBE": 1.36}, {"member": "B", "note": "In 1 of 6 places it took a host atom's site. Its record has doubts on 1 of 6 places.", "r²SCAN": 2.0, "PBEsol": 1.84, "RPBE": 1.91}, {"member": "Na", "note": "Its record has doubts on 1 of 6 places.", "r²SCAN": 2.75, "PBEsol": 2.61, "RPBE": 2.75}, {"member": "Mg", "r²SCAN": 2.01, "PBEsol": 1.7, "RPBE": 1.99}, {"member": "Al", "r²SCAN": 2.16, "PBEsol": 1.85, "RPBE": 2.09}, {"member": "Si", "note": "Its record has doubts on 1 of 6 places.", "PBEsol": 2.52, "RPBE": 2.76}, {"member": "K", "note": "5 of 6 places gave a value.", "r²SCAN": 4.89, "PBEsol": 4.72, "RPBE": 4.96}, {"member": "Ti", "note": "Its record has doubts on 1 of 6 places.", "r²SCAN": 1.48, "PBEsol": 1.24, "RPBE": 1.42}, {"member": "V", "PBEsol": 1.96, "RPBE": 2.2}, {"member": "Cr"}, {"member": "Mn"}, {"member": "Fe"}, {"member": "Co"}, {"member": "Ni"}, {"member": "Cu", "r²SCAN": 2.61, "PBEsol": 2.39, "RPBE": 2.56}, {"member": "Zn", "note": "In 1 of 6 places it took a host atom's site. Its record has doubts on 2 of 6 places.", "r²SCAN": 2.99, "PBEsol": 2.77, "RPBE": 2.91}, {"member": "Ga", "note": "Its record has doubts on 1 of 6 places.", "r²SCAN": 3.0, "PBEsol": 2.6, "RPBE": 2.84}, {"member": "Ge", "note": "Its record has doubts on 2 of 6 places.", "r²SCAN": 3.39, "PBEsol": 2.9, "RPBE": 3.15}, {"member": "Y", "note": "In 1 of 6 places it took a host atom's site. Its record has doubts on 1 of 6 places.", "r²SCAN": 1.51, "PBEsol": 1.29, "RPBE": 1.43}, {"member": "Zr", "note": "In 2 of 6 places it took a host atom's site. Its record has doubts on 2 of 6 places.", "r²SCAN": 2.1, "PBEsol": 1.73}, {"member": "Nb", "note": "In 2 of 6 places it took a host atom's site.", "r²SCAN": 2.84, "PBEsol": 2.42, "RPBE": 2.7}, {"member": "Ru", "note": "In 2 of 6 places it took a host atom's site.", "r²SCAN": 2.78, "PBEsol": 2.66, "RPBE": 2.68}, {"member": "Rh", "note": "In 1 of 6 places it took a host atom's site. Its record has doubts on 2 of 6 places.", "PBEsol": 1.86, "RPBE": 1.81}, {"member": "Pd", "note": "Its record has doubts on 2 of 6 places.", "r²SCAN": 2.15, "PBEsol": 1.77, "RPBE": 1.91}, {"member": "Ag", "note": "Its record has doubts on 2 of 6 places.", "r²SCAN": 3.6, "PBEsol": 3.16, "RPBE": 3.34}, {"member": "In", "note": "Its record has doubts on 1 of 6 places.", "r²SCAN": 4.77, "PBEsol": 4.33, "RPBE": 4.63}, {"member": "Sn", "r²SCAN": 4.66, "PBEsol": 4.25, "RPBE": 4.39}, {"member": "Sb", "note": "In 3 of 6 places it took a host atom's site. Its record has doubts on 1 of 6 places.", "r²SCAN": 4.86, "PBEsol": 4.41, "RPBE": 4.61}, {"member": "La", "note": "In 1 of 6 places it took a host atom's site. Its record has doubts on 1 of 6 places.", "r²SCAN": 2.77, "PBEsol": 2.42, "RPBE": 2.56}, {"member": "Hf", "note": "5 of 6 places gave a value. In 1 of 6 places it took a host atom's site. Its record has doubts on 1 of 6 places.", "r²SCAN": 2.32, "PBEsol": 1.82, "RPBE": 2.18}, {"member": "Ta", "note": "In 2 of 6 places it took a host atom's site.", "r²SCAN": 2.99, "PBEsol": 2.64, "RPBE": 2.81}, {"member": "W", "note": "In 1 of 6 places it took a host atom's site. Its record has doubts on 1 of 6 places.", "r²SCAN": 3.83, "PBEsol": 3.24, "RPBE": 3.53}, {"member": "Re", "note": "Its record has doubts on 1 of 6 places.", "r²SCAN": 3.81, "PBEsol": 3.5, "RPBE": 3.54}, {"member": "Ir", "note": "In 2 of 6 places it took a host atom's site. Its record has doubts on 2 of 6 places.", "PBEsol": 2.41, "RPBE": 2.31}, {"member": "Pt", "note": "In 1 of 6 places it took a host atom's site. Its record has doubts on 3 of 6 places.", "r²SCAN": 1.62, "PBEsol": 1.74}, {"member": "Au", "note": "In 1 of 6 places it took a host atom's site.", "r²SCAN": 3.47, "PBEsol": 3.12, "RPBE": 3.19}, {"member": "Bi", "note": "5 of 6 places gave a value. In 1 of 6 places it took a host atom's site.", "r²SCAN": 6.66, "PBEsol": 6.19, "RPBE": 6.21}]}]}